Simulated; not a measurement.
{"material": "amorphous Zr₅₆Si₂₈Al₁₁Hf₅ oxide", "family": "amorphous high-κ oxides", "design": {"base": "Zr", "second": "Hf", "second_percent": 5, "third": "Si", "third_percent": 28, "fourth": "Al", "fourth_percent": 11, "nitrogen": 0}, "nominal_atomic_percent": {"Al": 3.74, "Hf": 1.7, "O": 66.04, "Si": 9.51, "Zr": 19.02}, "method": "One cell of this glass, which learned potentials quenched from the melt and DFT then relaxed. One cell's values scatter about the glass's. Springs kept the hot anions from pairing. So fast a quench leaves more disorder than a real glass has, and the composition may really crystallise or unmix. VASP then calculated the cells in r²SCAN+rVV10 at one k-point, without spin. A cell counts as relaxed if no force is over 0.15 eV/Å. A learned potential proposes how the ions follow a strain or a field, and directions in which it slides are pinned. That can leave one cell's modulus a fifth too high. The moduli are Voigt's averages, an upper bound. Neighbours are counted within 1.32 times the cation's usual distance to its three nearest anions, and their means are over the cations. The mean bond length averages each kind of bond's median. The formation energy is from the elements' crystals and molecules, whose runs had their own cutoff and k-meshes, with no correction. The electrons' responses are plain r²SCAN's. The spectrum is of independent electrons on a finer mesh, with the empty bands raised by HSE06's shift. Tauc's line is fitted where α is 30,000 to 200,000 per cm, and no gap is given where it ends well below the cells' lowest transitions. The index is at 633 nm, from ε∞ in a finite field, with that spectrum's dispersion.", "check_against_measurements": {"summary": "Against measurements on dense films and bulk glasses of oxides and oxynitrides, this method's mean error, and its root-mean-square error in a change, were: density 1% low and 5% (45 cases); Young's modulus 18% low and 21% (29 cases); index 1% high and 3% (34 cases); dielectric constant κ 3% low and 37% (76 cases); Tauc gap 13% low and 23% (31 cases, and 1 with no value). Over amorphous materials of all sorts, they were 1% high and 2% for 50 bond lengths, and 1% high and 13% for 53 coordination numbers. No formation energy or thermal conductivity was compared.", "properties": {"density": {"bar": "met", "least_change_taken_as_resolved": "12%"}, "Young's modulus": {"bar": "missed, with an error in a change of 21% (23% among films), against a bar of 11% and 64% for predicting no change", "least_change_taken_as_resolved": "26%"}, "refractive index": {"bar": "missed, with an error in a change of 4.1% among films, against a bar of 3.5% and 19% for predicting no change", "least_change_taken_as_resolved": "7%"}, "dielectric constant κ": {"bar": "missed, with an error in a change of 37% (45% among films), against a bar of 15% and 90% for predicting no change", "least_change_taken_as_resolved": "57%"}, "Tauc gap": {"bar": "missed, with an error in a change of 23%, against a bar of 9% and 39% for predicting no change", "least_change_taken_as_resolved": "26%"}, "mean bond length": {"bar": "missed, with an error in a change of 2.7% among films, against a bar of 2% and 22% for predicting no change", "least_change_taken_as_resolved": "4%"}, "mean coordination number": {"bar": "missed, with an error in a change of 13% (15% among films), against a bar of 10% and 69% for predicting no change", "least_change_taken_as_resolved": "17%"}}}, "known_limit": "In the comparison with measurements, five of nine films with much La or Zr had a calculated κ of 1.6 to 1.8 times the measured one, though two of LaLuO₃ had a third too little. So a rise in κ that comes from adding either may not be real.", "atoms_in_the_cell": {"Al": 4, "Hf": 2, "O": 68, "Si": 10, "Zr": 19}, "density_g_per_cm3": 4.216, "youngs_modulus_gpa": 98.165, "mean_coordination": 5.4, "mean_bond_length_angstrom": 1.99, "formation_energy_ev_per_atom": -3.366, "static_dielectric_constant": 11.644, "refractive_index": 1.869, "tauc_gap_ev": 5.396, "bulk_modulus_gpa": 79.078, "shear_modulus_gpa": 37.957, "electronic_dielectric_constant": 3.401, "hse06_gap_between_levels_at_gamma_ev": 5.031, "failures": [], "structure_from_the_learned_potential": {"cubic_cell_side_angstrom": 11.243, "positions_angstrom": {"Al": [[1.45, 1.039, 8.444], [3.887, 4.695, 11.239], [1.934, 10.647, 2.698], [7.043, 9.662, 3.784]], "Hf": [[9.802, 5.524, 8.257], [5.589, 3.727, 3.719]], "O": [[6.616, 5.49, 3.074], [1.458, 9.836, 1.126], [9.337, 9.333, 10.45], [6.829, 4.322, 5.516], [9.605, 8.551, 1.654], [4.141, 8.977, 0.485], [6.782, 8.936, 10.416], [9.014, 1.019, 4.596], [4.784, 7.389, 2.484], [0.683, 6.175, 8.61], [8.564, 4.01, 8.318], [1.623, 5.819, 4.738], [0.053, 2.539, 0.251], [0.656, 2.553, 8.799], [10.591, 7.592, 3.987], [2.447, 0.723, 7.09], [9.484, 1.901, 9.681], [0.363, 0.779, 5.331], [10.738, 3.25, 4.735], [3.709, 9.505, 5.979], [4.079, 9.825, 9.185], [6.231, 9.803, 7.885], [5.113, 2.588, 5.318], [6.909, 2.857, 10.945], [5.391, 6.953, 6.276], [10.874, 5.681, 6.43], [7.599, 0.434, 9.003], [10.672, 11.183, 0.074], [4.859, 2.785, 2.187], [1.529, 8.707, 10.063], [9.501, 0.548, 7.037], [0.988, 9.778, 3.926], [6.706, 10.504, 5.219], [5.22, 5.432, 0.811], [8.9, 5.704, 4.468], [7.562, 8.01, 4.169], [0.867, 3.933, 2.627], [7.08, 11.231, 0.332], [5.71, 3.889, 7.829], [9.131, 6.801, 9.566], [2.344, 3.256, 4.987], [9.69, 1.466, 2.05], [10.586, 4.441, 10.146], [0.331, 10.97, 8.692], [2.198, 5.184, 0.32], [8.249, 10.579, 2.78], [3.471, 9.781, 2.871], [0.857, 8.483, 6.066], [6.037, 9.595, 2.308], [5.856, 7.157, 8.691], [7.048, 1.904, 6.977], [5.182, 1.393, 9.11], [2.539, 0.879, 9.885], [8.245, 6.663, 7.148], [10.139, 5.533, 2.195], [4.503, 0.48, 0.091], [3.022, 7.36, 8.033], [7.226, 1.858, 2.801], [4.123, 4.97, 4.082], [0.957, 0.926, 2.119], [10.002, 9.922, 5.234], [3.717, 5.535, 9.679], [3.955, 3.019, 10.832], [8.741, 9.571, 7.912], [7.26, 7.298, 1.411], [3.121, 5.213, 6.599], [2.545, 0.657, 3.955], [0.356, 6.88, 0.203]], "Si": [[10.111, 0.288, 5.565], [10.96, 1.139, 1.091], [8.533, 0.927, 3.056], [4.538, 8.941, 2.07], [5.919, 6.389, 1.882], [6.139, 3.127, 6.424], [11.172, 8.87, 4.753], [2.865, 4.759, 5.035], [3.982, 1.592, 10.176], [10.791, 2.849, 9.904]], "Zr": [[1.43, 6.653, 6.712], [7.826, 9.383, 0.831], [10.851, 5.1, 4.317], [8.87, 6.972, 2.837], [11.087, 8.853, 0.28], [1.07, 2.265, 3.91], [7.458, 2.548, 9.054], [1.953, 6.702, 9.981], [7.519, 11.061, 6.88], [7.799, 8.006, 8.812], [4.575, 8.677, 7.466], [2.272, 10.811, 5.572], [5.925, 10.701, 9.818], [9.72, 10.997, 9.195], [0.279, 4.808, 0.908], [6.089, 1.736, 1.063], [4.715, 5.699, 7.942], [2.813, 10.078, 10.754], [7.214, 6.377, 5.477]]}}, "structure_relaxed_by_dft": {"cubic_cell_side_angstrom": 11.2, "positions_angstrom": {"Al": [[1.443, 1.016, 8.361], [3.876, 4.674, 0.021], [1.899, 10.609, 2.665], [6.989, 9.633, 3.787]], "Hf": [[9.805, 5.516, 8.215], [5.636, 3.686, 3.686]], "O": [[6.64, 5.469, 3.031], [1.441, 9.833, 1.086], [9.281, 9.248, 10.405], [6.842, 4.29, 5.493], [9.55, 8.534, 1.682], [4.108, 8.969, 0.457], [6.741, 8.914, 10.409], [8.973, 1.074, 4.596], [4.743, 7.338, 2.444], [0.683, 6.182, 8.563], [8.6, 3.978, 8.256], [1.659, 5.821, 4.704], [0.07, 2.509, 0.227], [0.668, 2.544, 8.705], [10.523, 7.543, 3.998], [2.464, 0.632, 7.043], [9.464, 1.889, 9.643], [0.369, 0.758, 5.337], [10.734, 3.239, 4.769], [3.699, 9.365, 5.904], [4.051, 9.783, 9.125], [6.22, 9.744, 7.877], [5.128, 2.551, 5.275], [6.892, 2.879, 10.89], [5.384, 6.896, 6.279], [10.87, 5.701, 6.381], [7.571, 0.423, 8.993], [10.528, 11.12, 0.123], [4.798, 2.841, 2.14], [1.482, 8.665, 10.017], [9.469, 0.558, 7.04], [0.904, 9.75, 3.85], [6.637, 10.476, 5.214], [5.248, 5.409, 0.759], [8.869, 5.664, 4.459], [7.523, 7.982, 4.157], [0.871, 3.902, 2.631], [7.015, 0.021, 0.358], [5.715, 3.859, 7.802], [9.099, 6.724, 9.577], [2.388, 3.253, 4.966], [9.596, 1.54, 2.034], [10.587, 4.426, 10.083], [0.346, 10.911, 8.706], [2.207, 5.168, 0.369], [8.17, 10.6, 2.79], [3.399, 9.685, 2.871], [0.857, 8.53, 6.028], [5.989, 9.552, 2.308], [5.865, 7.1, 8.692], [7.052, 1.885, 6.956], [5.159, 1.377, 9.047], [2.513, 0.894, 9.812], [8.261, 6.663, 7.136], [10.087, 5.482, 2.178], [4.454, 0.493, 0.078], [3.016, 7.336, 8.023], [7.154, 1.938, 2.819], [4.185, 4.961, 4.075], [0.897, 0.92, 2.139], [9.902, 9.905, 5.206], [3.692, 5.506, 9.661], [3.955, 3.015, 10.775], [8.726, 9.522, 7.888], [7.228, 7.289, 1.387], [3.131, 5.207, 6.579], [2.535, 0.622, 3.943], [0.359, 6.836, 0.233]], "Si": [[10.06, 0.315, 5.557], [10.87, 1.144, 1.101], [8.463, 0.99, 3.064], [4.489, 8.897, 2.047], [5.907, 6.365, 1.852], [6.14, 3.099, 6.392], [11.078, 8.856, 4.72], [2.906, 4.761, 5.005], [3.953, 1.597, 10.103], [10.777, 2.832, 9.834]], "Zr": [[1.455, 6.674, 6.67], [7.784, 9.377, 0.858], [10.836, 5.081, 4.298], [8.814, 6.907, 2.814], [11.026, 8.803, 0.294], [1.096, 2.245, 3.926], [7.466, 2.546, 9.01], [1.946, 6.676, 9.964], [7.489, 11.004, 6.869], [7.796, 7.963, 8.834], [4.578, 8.614, 7.429], [2.255, 10.667, 5.531], [5.882, 10.658, 9.795], [9.677, 10.938, 9.176], [0.282, 4.766, 0.907], [6.028, 1.777, 1.033], [4.711, 5.649, 7.945], [2.763, 10.062, 10.663], [7.215, 6.355, 5.48]]}}, "run_times": ["melt and quench on the learned potential PET-MAD-S 1.6 (with VASP's single points, to correct its pressure), 6 runs (98 to 103 atoms): 4,787 to 11,280 s each on 4 vCPUs (AMD EPYC).", "r²SCAN+rVV10 relaxation in VASP, 6 runs (98 to 103 atoms): 162 to 861 s each on 16 vCPUs (AMD EPYC, Intel Xeon).", "r²SCAN response to a field in VASP, 4 runs (100 to 103 atoms): 1,357 to 2,155 s each on 16 vCPUs (AMD EPYC, Intel Xeon).", "r²SCAN+rVV10 force constants in VASP, 4 runs (100 to 103 atoms): 536 to 729 s each on 16 vCPUs (AMD EPYC).", "r²SCAN+rVV10 elastic constants in VASP, 6 runs (98 to 103 atoms): 678 to 1,284 s each on 16 vCPUs (AMD EPYC, Intel Xeon).", "HSE06 levels in VASP, 4 runs (100 to 103 atoms): 208 to 253 s each on 16 vCPUs (AMD EPYC, Intel Xeon).", "r²SCAN optical spectrum in VASP, 4 runs (100 to 103 atoms): 611 to 1,001 s each on 16 vCPUs (AMD EPYC, Intel Xeon)."]}